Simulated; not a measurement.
{"formula": "Ru5Si3", "space_group": "P6_3/mcm", "property": "optical response and colour of a metal", "method": {"name": "r²SCAN", "program": "dft", "known_error": "In our tests on 21 metals, its reflectance near 633 nm missed the measured one by 4 percentage points in the median, but by 19 to 28 in copper, TiN and AuAl₂, and in an earlier test by 38 in VN."}, "notes": ["The spectrum is that of independent particles, without local fields or spin–orbit coupling. The free electrons' damping isn't calculated, but taken as 0.1 eV. The transitions between bands are smeared by 0.1 eV, and their lifetimes, which would smooth peaks and dips, are left out.", "A reflectance is a flat surface's at normal incidence, and the colour is that of its mirror reflection in daylight. They and ε are means over polarisations. The film is free-standing and has that mean ε, and the sunlight is AM1.5G. The sphere is far smaller than the wavelength, and a value for a range is a mean over photon energy.", "The lowest plasmon is taken as the first energy at which ε₁ rises through zero with an ε₂ under 2, or under 5 if that zero is sharp."], "caution": "The crystal's structure or ground state is in some doubt; see the notes after the results.", "values": {"unscreened_plasma_energy_of_free_electrons_eV": 2.72, "least_unscreened_plasma_energy_over_polarisations_eV": 1.78, "polarisation_of_plasmon_and_onset": "along c", "lowest_plasmon_eV": null, "interband_onset_eV": null, "reflectance_percent": {"450 nm": 53, "550 nm": 50, "633 nm": 55, "650 nm": 55}, "permittivity_at_633_nm": {"ε1": 2.6, "ε2": 23}, "interband_ε2": {"0.5 eV": 50, "0.75 eV": 49, "1 eV": 41, "1.25 eV": 32, "1.5 eV": 27, "2 eV": 22, "3 eV": 14, "5 eV": 8.4}, "colour_CIELAB": {"L*": 77, "a*": 2, "b*": 0, "C*": 2}, "sunlight_absorbed_by_an_opaque_piece_percent": 44, "daylight_through_a_10_nm_film_percent": 22, "width_of_hyperbolic_range_eV": 0.0, "absorption_of_a_small_sphere_in_water_um2_per_um3": {"400 to 700 nm": 13, "700 to 1350 nm": 4.4}, "mean_interband_ε2_from_800_to_2500_nm": 39}, "structure": {"cell": {"a": 6.847, "c": 5.187}, "sites": [["Ru", "4d", "1/3", "2/3", 0], ["Ru", "6g", 0.2512, 0, 0.25], ["Si", "6g", 0.6031, 0, 0.25]], "relaxed_in": "r²SCAN", "starting_structure": "a calculated one from the Alexandria database"}, "ground_state": {"method": "r²SCAN", "program": "dft", "energy_above_hull_meV_per_atom": 68, "magnetic_order": "none"}, "notes_on_the_results": {"notes": ["The free electrons' plasma energy is 2.72 eV (1.8 across c and 4.0 along c). The plasmon is given for light polarised along c, where the crystal conducts best. That polarisation's ε₁ first rises through zero at 0.85 eV, but with an ε₂ of 38 that is too damped to count as a plasmon. That polarisation has no plasmon up to 24 eV.", "For light polarised along c, the ε₂ of the transitions between bands is already over 1 at 0.3 eV, the lowest energy that is looked at, so no onset is given.", "At 633 nm, by axis, ε is 4.0 + 26i across c and −0.23 + 18i along c. Depending on the polarisation, it reflects 56% across c and 52% along c, a contrast of 4 points.", "The absorption of a small sphere of it in water has no strong, clear peak between 0.5 and 5 eV, but rises to 50 μm² per μm³ by 5 eV. The sphere's plasmon needs ε₁ near −3.5 and a small ε₂.", "From 4.31 eV to 5.18 eV, ε₁ is negative for one polarisation and positive for another, and that is the widest of several such stretches. But to count as hyperbolic it has to be larger in size than ε₂ in both, and no such range is 0.05 eV wide. Within that stretch it comes nearest at 4.68 eV, where ε is −1.6 + 10i across c and 2.5 + 8.4i along c.", "The remaining notes are on the crystal's structure and ground state.", "Another structure of this formula, one from the Materials Project in space group Pbam, lies 30 meV per atom below the crystal."]}, "run_times": {"this_property": ["r²SCAN single point with independent-particle optics (16 atoms, 441 k-points, 211 bands, k·p interpolation between the k-points): 2.7 min on 4 vCPUs (AMD EPYC)."]}}